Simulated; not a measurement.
{"formula": "Fr2LiYI6", "space_group": "Fm-3m", "property": "spin–orbit splittings at the band edges", "method": {"name": "r²SCAN with spin–orbit coupling", "program": "dft", "known_error": "In our tests on 11 semiconductors with no atom heavier than tellurium, r²SCAN's split-off energies were typically 5% under the measured ones (in Carrier and Wei, arXiv:cond-mat/0403409), while its gaps are usually too narrow, and its spin splittings have had only one test against measurement (Sakano et al., arXiv:1205.3005)."}, "notes": ["The bands, and so the gap, were made self-consistent with spin–orbit coupling, with no atom moved.", "The crystal has an inversion, which with time reversal keeps every level twofold, so no band's spins are split.", "The remaining notes are on the crystal's structure and ground state.", "Nearly all the compounds of Fr from which the hull is built are copies of like elements' compounds, so a missing competing phase is likelier than usual.", "The gap of a halide in r²SCAN+rVV10 is typically 25 to 35% too narrow, by our tests.", "With spin–orbit coupling a gap in r²SCAN+rVV10 is usually too narrow, so it needn't be nearer the real one than the gap without."], "structure": {"cell": {"a": 11.903}, "sites": [["Fr", "8c", 0.25, 0.25, 0.25], ["Li", "4a", 0, 0, 0], ["Y", "4b", 0.5, 0.5, 0.5], ["I", "24e", 0.2479, 0, 0]], "relaxed_in": "r²SCAN+rVV10", "starting_structure": "a guess, made by putting other elements into another crystal's structure, with its cell estimated from like compounds, by learned potentials and a fit to DFT's volumes"}, "values": {"r²SCAN_gap_without_the_coupling_eV": 3.42, "r²SCAN_gap_with_the_coupling_eV": 3.2, "valence_top_at": "Γ", "conduction_bottom_at": "Γ", "valence_spin_splitting_meV": 0, "valence_spin_splitting_coefficient_α_eV_Å": 0, "conduction_split_off_energy_eV": 0.058, "conduction_spin_splitting_meV": 0, "conduction_spin_splitting_coefficient_α_eV_Å": 0}, "ground_state": {"method": "r²SCAN+rVV10", "program": "dft", "energy_above_hull_meV_per_atom": 0, "magnetic_order": "none"}, "notes_on_the_results": {"notes": ["Without the coupling, the valence edge at Γ is a threefold level. With it, the second pair of levels there lies under 1 meV lower than the first, and the third 114 meV lower. The closest fit to one threefold level has a split-off energy of 114 meV. That doesn't count as a value, since without the coupling another level lies only 272 meV beyond it, and may be among those pairs.", "Without the coupling, the conduction edge at Γ is a threefold level. With it, the edge there is fourfold, counting spins, and a twofold level lies 58 meV higher, which is the split-off energy."]}, "run_times": {"this_property": ["r²SCAN single point, 2 runs (10 atoms): 13 s (3×3×3 k-mesh) and 24 s (5×5×5 k-mesh) on 4 vCPUs (Intel Xeon).", "r²SCAN single point with band energies, 2 runs (10 atoms, 3×3×3 k-mesh): 14 s (bands at 2 k-points) and 31 s (bands at 22 k-points) on 4 vCPUs (Intel Xeon).", "r²SCAN+SOC single point with band energies (10 atoms, 3×3×3 k-mesh, with a search for the band edges over many further k-points): 64 s on 16 vCPUs (AMD EPYC).", "Together these used 23 vCPU-minutes."]}}